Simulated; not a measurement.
{"property": "capture of carriers at a defect's level", "host": "β-Ga₂O₃", "formula": "Ga2O3", "space_group": "C2/m", "defect": "Ca on a site of Ga next to Li on a site of Ga", "symbol": "Ca_Ga–Li_Ga", "level": "(+1/0)", "lies_on": "site 1 of Ga's 2 kinds (4 O at a mean 1.84 Å in the crystal) and site 2 of Ga's 2 kinds (6 O at a mean 2.00 Å in the crystal)", "series": ["Capture at the levels of Ca_Ga–Li_Ga in β-Ga₂O₃", "Capture at the (+1/0) level of Ca_Ga in β-Ga₂O₃, alone and with a neighbouring defect", "Capture at the (+1/0) level of Li_Ga in β-Ga₂O₃, alone and with a neighbouring defect"], "method": "Every value is calculated by DFT, and not measured, in our plane-wave PAW DFT code. Each is under its method's name: the screened hybrid HSE06; DD-r²SCAN, which is r²SCAN with a share of 1/ε∞ = 0.265 of unscreened exact exchange; the middle-range hybrid HISS; or plain r²SCAN, whose gap is too narrow. The cell has 170 sites, on r²SCAN's lattice, with one mean-value k-point and smooth cutoffs centred on 510 eV (HSE06 and HISS) and 540 eV (DD-r²SCAN and r²SCAN). Each charge's start came from a search of many sites, shapes and spins in r²SCAN and HSE06, on an earlier build. HSE06 relaxed those starts. To find two states that a downhill path joins, one charge's structure is then given the other charge and relaxed. Each method relaxed both states at those spins, and followed each along the line through the minima, with closed shells kept unpolarised. Lower electronic states were searched for at both minima's structures, and not at the other points. The points take a looser SCF tolerance than the default, which moved a test's energy by under 0.2 meV. Where the carrier leaves its orbital on the defect, the difference of the two curves is extended as a straight line. Levels have Kumagai and Oba's correction (Phys. Rev. B 89, 195205), and count from that method's own band edges. The ions beyond the cell are added, as a second vibration that a point charge displaces, to the relaxation energies, Huang–Rhys factors, light, barriers and cross-sections. Cross-sections follow Alkauskas, Yan and Van de Walle (Phys. Rev. B 90, 075202), on each method's anharmonic curves. All take HSE06's electron–phonon coupling with the bands within 26 meV of the edge, uncorrected for the cell's charge, and a point charge's Sommerfeld factor at HSE06's harmonic mean mass. That analysis is by our own code. There is no spin–orbit coupling, dispersion term, vibrational entropy or narrowing of the gap by vibrations.", "lab_check": {"result": "This kind missed most of the marks that were set before it was compared with measurements. Only its levels passed. The figures are HSE06's, mostly for Si, Ge and GaN, and no gate oxide or silicon nitride was checked.", "levels": "Passed in HSE06 and DD-r²SCAN, and missed in the other two. 55 of 57 were found, and missed by 0.13 eV on average (10% of the gap), and by up to 0.67. DD-r²SCAN's missed by 0.13, HISS's by 0.18 and r²SCAN's by 0.28. Differences within a host missed by 0.14 eV, which is 90% of their mean size, though those over 0.2 eV had the right sign in 93% of pairs. The only three in oxides (Ga₂O₃ and ZnO) were all about 0.4 eV too shallow (34 to 71% of their depth). HSE06's gaps of GaN and AlN are 8% too narrow, and the other hybrids' 5 to 16% too wide. Oxides' gaps may be further off.", "relaxation_energies": "Missed. 20 were too large by 0.17 eV on average (53% of the measured mean), as an offset and not a factor, and the other hybrids' were larger still. In GaN about 0.07 eV of that comes from how the measured ones are defined. Changes within a host were good to 28%, and those over 0.1 eV had the right sign in 96% of pairs. Ten phonon energies were 37% too low, largely as they leave out the ions beyond the cell.", "light": "Missed. All 16 energies were too low, by 0.45 eV on average (17%; DD-r²SCAN's missed by 12% and HISS's by 11%) and by up to 1.3 in ZnO, though changes over 0.2 eV within a host all had the right sign. Ten widths in GaN were within 11% on average, but their order was unreliable.", "cross_sections": "Missed badly. 30 of 44 got a value. The 16 that release under three times their relaxation energy were off by a median factor of 10, and by up to 10⁵. The other 14 were off by a median factor of about 6,000, and by up to 10¹⁰ or more, nearly all too low, as were all 7 at attractive centres.", "barriers": "Missed. The cross-sections' own had a value for only 11, which missed by 0.02 eV on average, or as much as their size. Of the 16 classical barriers on the curves, 8 were under 0.1 eV, and the rest were 0.12 to 2.3 eV. So a high barrier or a small cross-section here doesn't show that the real capture is slow."}, "known_error": "A random sample, of 69 levels of 25 defects, was repeated in HSE06 in a cell about twice as large, at one k-point. In gaps over 2 eV the levels moved by 0.3% of the gap on average, the relaxation energies by 1.5% of their mean and the barriers by 5% of theirs. In narrower gaps those were 1.3%, 7% and 27%, the last mostly in a few cases. Cross-sections typically moved under twofold, but at worst by over 10⁵ (in Ge). By the later, fuller set of those repeats, about one in nine distances between the minima, and one in seven Huang–Rhys factors, moved by 10% or more. Searching 26 crossings in all coordinates changed their barriers by about 20% of their mean, and lowered 5 by over 0.1 eV. In a small cell, VASP's HSE06 repeated 172 sums of the two relaxation energies to 0.3% of their mean in the wider gaps, and to 0.5% in the narrower. In one more it ended in another electronic state, and was 55% higher. A barrier that rests on an extended curve is rough. Searching 61 defects again, with three times the random moves, found a lower state at 7 of their 183 stable charges (4%).", "definitions": "Q is the mass-weighted distance along the straight line from the higher charge's minimum (x = 0) to the lower's (x = 1). A charge's relaxation energy is its energy at the other's structure above its own minimum. Its phonon energy is from the cell's curvature along Q about that minimum, and its Huang–Rhys factor counts the phonons in its relaxation. A barrier on the curves is the least classical energy at which the two states meet, with the carrier at its band's edge. Tunnelling or a crossing off the line can make a real activation energy far lower, and a repulsive centre's field adds to it. Marcus's is (released − λ)²/4λ, for the mean relaxation energy λ, where the two are within twofold. A capture is inverted if it releases more than the final charge's relaxation energy. Light's energies are vertical ones, between the level and that band's edge. They're given where they lie in the gap and both charges keep the carrier on the defect, and don't show that it glows. A width is at half height, for a Gaussian. It takes one vibration along the line for all those in the cell, and so is narrower than they would give wherever soft and stiff ones both take part. A cross-section is for direct capture by many phonons alone, into one final structure, and is the coefficient over √(3kT/m), with the density-of-states mass. It leaves out capture through excited or hydrogen-like states, other vibrations, Auger capture and light, so a real one can be far larger. The carrier is taken to be in its band, though many oxides trap holes by themselves. A host's atom between the sites, with an empty site beside it, has sometimes just swung aside by about 1 Å, with its bonds whole. A small v is a vacancy.", "notes_with_values_in_HSE06_unless_they_name_another_method": ["In this host HSE06 traps a hole with no defect, about 0.24 eV from its band's edge. So a defect binds one only by as much as its level is deeper than that.", "Some of these results are doubtful; see the notes after them."], "band_gap_eV": {"HSE06": 4.21, "DD-r²SCAN": 5.54, "HISS": 5.39, "r²SCAN": 3.02}, "level_above_valence_band_eV": {"HSE06": 0.8, "DD-r²SCAN": 1.58, "HISS": 1.4, "r²SCAN": 0.11}, "distance_between_the_minima_u½Å": {"HSE06": 2.83, "DD-r²SCAN": 2.84, "HISS": 2.83, "r²SCAN": 2.24}, "longest_move_of_an_atom_Å": {"HSE06": 0.24, "DD-r²SCAN": 0.21, "HISS": 0.21, "r²SCAN": 0.25}, "part_of_each_relaxation_energy_from_ions_beyond_the_cell_eV": 0.3, "states": [{"charge": 1, "net_spin_μB": 2, "structure_in_HSE06": "One Li lies between the sites, with 4 O at 1.77 to 2.21 Å and 1 Ga at 2.59 Å. One Ca lies on a 6-fold site of Ga, with 6 O at 2.16 to 2.47 Å. A 4-fold site of Ga is empty, 1.12 Å from the Li and 3.07 Å from the Ca. Those two atoms are 4.03 Å apart. Of the host's other atoms, these have drawn together: O–O from 2.95 to 1.29 Å. Of the host's other atoms, these have drawn apart: Ga–O from 1.94 to 2.99 Å.", "relaxation_is_a_rough_one_from_an_extended_curve_in": "r²SCAN", "relaxation_energy_eV": {"HSE06": 0.99, "DD-r²SCAN": 1.26, "HISS": 1.36, "r²SCAN": 0.64}, "phonon_energy_meV": {"HSE06": 31, "DD-r²SCAN": 33, "HISS": 34, "r²SCAN": 26}, "Huang_Rhys_factor": {"HSE06": 26.0, "DD-r²SCAN": 33.0, "HISS": 35.0, "r²SCAN": 17.0}}, {"charge": 0, "net_spin_μB": 1, "structure_in_HSE06": "One Li lies between the sites, with 4 O at 1.77 to 2.29 Å. One Ca lies 0.37 Å from a 6-fold site of Ga, with 6 O at 2.15 to 2.44 Å. A 4-fold site of Ga is empty, 1.06 Å from the Li and 2.95 Å from the Ca. Those two atoms are 3.76 Å apart. Of the host's other atoms, these have drawn together: O–O from 2.95 to 1.29 Å. Of the host's other atoms, these have drawn apart: Ga–O from 1.94 to 2.98 Å.", "relaxation_energy_eV": {"HSE06": 1.36, "DD-r²SCAN": 1.49, "HISS": 1.55, "r²SCAN": 0.9}, "phonon_energy_meV": {"HSE06": 34, "DD-r²SCAN": 36, "HISS": 37, "r²SCAN": 32}, "Huang_Rhys_factor": {"HSE06": 35.0, "DD-r²SCAN": 37.0, "HISS": 37.0, "r²SCAN": 22.0}}], "electron_capture": {"reaction": "Ca_Ga–Li_Ga(+1) + e⁻ → Ca_Ga–Li_Ga(0)", "centre": "attractive", "energy_released_eV": {"HSE06": 3.41, "DD-r²SCAN": 3.96, "HISS": 4.0, "r²SCAN": 2.91}, "barrier_rests_on_an_extended_curve_in": "HSE06, DD-r²SCAN, HISS and r²SCAN", "Marcus's_barrier_eV": {"HSE06": 1.05, "DD-r²SCAN": 1.21, "HISS": 1.11, "r²SCAN": 1.49}, "emitted_light_eV": {"HSE06": 2.04, "DD-r²SCAN": 2.47, "HISS": 2.45, "r²SCAN": 2.01}, "its_width_at_0_K_eV": {"HSE06": 0.58, "DD-r²SCAN": 0.61, "HISS": 0.62, "r²SCAN": 0.49}, "absorbed_light_that_frees_the_carrier_eV": {"DD-r²SCAN": 5.22, "HISS": 5.35}, "doubts_on_the_cross_section": "With the coupling at Ca_Ga–Li_Ga(+1) instead, HSE06 gives 5.1e-24 cm². An attractive centre often captures much faster through its hydrogen-like states.", "direct_multiphonon_cross_section_at_300_K_cm²": {"HSE06": 9.3e-23, "DD-r²SCAN": "under 1e-24", "HISS": 1.7e-24, "r²SCAN": "under 1e-24"}, "in_HSE06": {"coupling_eV_per_u½Å": 0.011, "coupling_taken_at": "Ca_Ga–Li_Ga(0)", "Sommerfeld_factor_at_300_K": 7.7, "coefficient_at_300_K_cm³_per_s": 2.1e-15, "cross_section_cm²": {"150 K": 5.7e-24, "450 K": 1.6e-21}, "its_activation_energy_near_300_K_eV": 0.16}}, "hole_capture": {"reaction": "Ca_Ga–Li_Ga(0) + h⁺ → Ca_Ga–Li_Ga(+1)", "centre": "neutral", "energy_released_eV": {"HSE06": 0.8, "DD-r²SCAN": 1.58, "HISS": 1.4, "r²SCAN": 0.11}, "barrier_rests_on_an_extended_curve_in": "DD-r²SCAN and r²SCAN", "barrier_on_the_curves_eV": {"HSE06": 0.02, "DD-r²SCAN": 0.03, "HISS": 0.0}, "Marcus's_barrier_eV": {"HSE06": 0.03, "DD-r²SCAN": 0.01, "HISS": 0.0, "r²SCAN": 0.14}, "emitted_light_eV": {"DD-r²SCAN": 0.32}, "absorbed_light_that_frees_the_carrier_eV": {"HSE06": 2.17, "DD-r²SCAN": 3.07, "HISS": 2.94, "r²SCAN": 1.01}, "direct_multiphonon_cross_section_at_300_K_cm²": {"HSE06": 4.1e-15, "DD-r²SCAN": 2.6e-15, "HISS": 5.1e-15, "r²SCAN": 4.7e-17}, "its_range_among_the_hybrids_in_decades": 0.3, "in_HSE06": {"coupling_eV_per_u½Å": 0.012, "coupling_taken_at": "Ca_Ga–Li_Ga(+1)", "Sommerfeld_factor_at_300_K": 1.0, "coefficient_at_300_K_cm³_per_s": 2.5e-08, "cross_section_cm²": {"150 K": 6.1e-15, "450 K": 3.1e-15}, "its_activation_energy_near_300_K_eV": -0.02}}, "agreement_between_methods": {"the_level_lies": {"in the gap's lower half": "HSE06, DD-r²SCAN, HISS and r²SCAN"}, "the_lower_barrier_on_the_curves_is": {"the hole's": "HSE06, DD-r²SCAN, HISS and r²SCAN"}, "the_electron's_capture_is": {"inverted": "HSE06, DD-r²SCAN, HISS and r²SCAN"}, "the_hole's_capture_is": {"not inverted": "HSE06 and r²SCAN", "inverted": "DD-r²SCAN and HISS"}, "range_of_λ_among_the_hybrids_as_percent_of_its_mean": 21}, "atoms_in_HSE06": {"orbital_that_takes_the_carrier": "By Löwdin's projections at x = 0.5 and one k-point, which can make like atoms differ, it has 64% on O4 (mostly p), 11% on O5 (mostly p) and 10% on O7 (mostly p), and 2% on the half of the atoms that is furthest from the defect.", "bonds_and_near_distances_that_change_most_Å_from_+1_to_0": ["O4–Ca1 3.281 → 2.962", "O11–Li1 2.374 → 2.612", "Ga1–O4 1.995 → 1.861", "O4–Ga2 1.904 → 1.798", "Ga1–O13 1.941 → 2.029", "O4–Li1 1.860 → 1.773"], "columns": "atom | place at x = 0, in Å from the defect's middle | move to x = 1, in Å | moments at x = 0 and 1, in μB | Bader charges likewise", "nearest_atoms": ["Li1 | -0.23 -0.40 -1.62 | 0.00 0.17 0.09 | 0.01 0.00 | 0.89 0.89", "Ca1 | 0.20 0.92 2.16 | -0.04 0.01 -0.14 | 0.01 0.01 | 1.60 1.61", "O1 | -0.30 -1.72 -0.30 | 0.02 0.00 -0.01 | 0.40 0.41 | -0.44 -0.43", "O2 | 0.18 -1.09 0.72 | 0.03 -0.04 0.01 | 0.52 0.51 | -0.35 -0.36", "O3 | 1.50 -0.51 -1.99 | -0.02 0.00 -0.01 | 0.00 0.01 | -1.37 -1.37", "O4 | -1.01 1.11 -0.88 | -0.01 -0.01 0.19 | 0.75 0.00 | -0.85 -1.39", "O5 | -1.93 0.99 1.81 | -0.07 0.00 0.23 | 0.06 0.00 | -1.33 -1.36", "O6 | 0.60 2.76 1.09 | 0.04 0.06 -0.03 | 0.01 0.00 | -1.35 -1.37", "O7 | -0.44 0.94 -3.36 | 0.04 -0.01 -0.13 | 0.11 0.00 | -1.30 -1.36", "O8 | 2.20 0.96 3.15 | -0.04 -0.01 -0.03 | 0.00 0.00 | -1.37 -1.37", "O9 | 0.01 -0.69 3.81 | -0.01 0.01 -0.03 | 0.00 0.00 | -1.36 -1.35", "O10 | 0.01 2.62 3.81 | -0.01 -0.01 -0.02 | 0.00 0.00 | -1.35 -1.35", "O11 | -0.42 -2.00 -3.37 | 0.01 -0.03 -0.05 | 0.00 0.00 | -1.36 -1.35", "Ga1 | -2.99 1.03 -1.16 | 0.15 0.02 0.06 | 0.01 0.00 | 2.04 2.03", "Ga2 | 0.07 2.65 -0.60 | -0.08 -0.07 -0.01 | 0.01 0.00 | 1.97 1.96", "O12 | -2.30 1.00 4.72 | -0.02 0.00 0.08 | 0.00 0.00 | -1.34 -1.33", "O13 | -4.80 0.96 -1.86 | 0.07 0.01 0.01 | 0.00 0.00 | -1.35 -1.34"]}, "curves_in_HSE06": {"columns": "x | Q in u½Å | the cell's energy in eV above its own minimum, of Ca_Ga–Li_Ga(+1) | of Ca_Ga–Li_Ga(0). Brackets mark a point that the curve leaves out, as one charge's electrons are changing their state there or before it, and a dash one that wasn't obtained.", "points": ["-1.58 | -4.48 | 2.615 | –", "-1.18 | -3.34 | 1.411 | –", "-0.79 | -2.23 | 0.611 | (2.949)", "-0.40 | -1.14 | 0.154 | 2.056", "0.00 | 0.00 | 0.000 | 1.067", "0.25 | 0.71 | 0.055 | 0.603", "0.50 | 1.42 | 0.211 | 0.270", "0.75 | 2.12 | 0.440 | 0.068", "1.00 | 2.83 | 0.694 | 0.000", "1.36 | 3.85 | (0.985) | 0.143", "1.73 | 4.91 | – | 0.605", "2.11 | 5.98 | – | 1.406", "2.50 | 7.08 | – | 2.608"]}, "host_crystal": {"primitive_cell_Å": ["0.0000 3.0398 0.0000", "-1.3888 0.0000 5.6410", "6.1283 -1.5199 0.0022"], "supercell_matrix": [[-2, -2, -1], [-4, 1, 0], [1, -1, -2]], "nearest_image_Å": 12.6, "means_over_directions_in_r²SCAN": {"optical_permittivity": 3.78, "static_permittivity": 11.0, "mean_longitudinal_optical_phonon_meV": 80}, "masses_of_one_band_and_valley_in_HSE06": {"electron": {"density_of_states": 0.27, "harmonic_mean": 0.27}, "hole": {"density_of_states": 3.7, "harmonic_mean": 3.6}}}, "notes_on_the_results": {"notes_with_values_in_HSE06_unless_they_name_another_method": ["In Ca_Ga–Li_Ga(+1), Li has left its site.", "In Ca_Ga–Li_Ga(0), Li has left its site."]}, "run_times": ["HSE06 relaxation and search for lower electronic states in our DFT code, 3 runs (170 atoms): 28 to 47 s each on one H100.", "HSE06 in our DFT code: both charges' relaxations, the points of both curves, and the searches for lower electronic states (170 atoms): 239 s on one H100.", "HSE06 relaxation of the perfect supercell, and band edges in the primitive cell, in our DFT code (170 atoms): 19 s on one H200.", "HSE06 electron–phonon couplings with the band edges in our DFT code (170 atoms): 237 s on one H100.", "DD-r²SCAN in our DFT code: both charges' relaxations, the points of both curves, and the searches for lower electronic states (170 atoms): 354 s on one H100.", "DD-r²SCAN relaxation of the perfect supercell, and band edges in the primitive cell, in our DFT code (170 atoms): 17 s on one H200.", "HISS in our DFT code: both charges' relaxations, the points of both curves, and the searches for lower electronic states (170 atoms): 327 s on one H100.", "HISS relaxation of the perfect supercell, and band edges in the primitive cell, in our DFT code (170 atoms): 51 s on one H200.", "r²SCAN in our DFT code: both charges' relaxations, the points of both curves, and the searches for lower electronic states (170 atoms): 1,403 s on 32 vCPUs (AMD EPYC 9755).", "r²SCAN relaxation of the perfect supercell, and band edges in the primitive cell, in our DFT code (170 atoms): 20 s on 32 vCPUs (AMD EPYC)."]}